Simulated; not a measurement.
{"material": "amorphous Si₀.₈Dy₀.₂O₁.₉ on 4H-SiC", "family": "amorphous insulators on GaN and silicon carbide", "design": {"channel": "4H-SiC", "host": "Si", "guest": "Dy", "share": 0.2, "nitrogen": 0}, "what": "one periodic stack of amorphous Si₀.₈Dy₀.₂O₁.₉ and 4H-SiC(0001), with two interfaces", "formula": "Dy8C120H24O88Si152", "method": "Quenched from the melt with the learned potential PET-MAD, and partly relaxed in r²SCAN (our DFT code) with the channel's inner planes held. The barriers use this stack's line-up, HSE06 edges for the channel, and dielectric-dependent PBE0 edges for the vibrating glass. The channel is two mirrored halves, whose backs are capped with hydrogen and face each other across a gap.", "check_against_measurements": {"summary": "Barriers for holes were compared with 18 photoemission values from three groups, mostly of simple oxides on GaN. A change of insulator within one group's values was 0.63 eV off, against 1.03 eV for predicting no change, but among the metal oxides alone it was hardly better than predicting no change. Barriers for electrons failed the same check (1.6 eV off, no better than no change), and oxynitrides, the interface's own dipole and the other properties are unchecked.", "properties": {"barrier for holes": {"bar": "missed, with an error in a change of 0.63 eV, where 0.5 was allowed and predicting no change gives 1.03", "least_change_taken_as_resolved": "0.65 eV"}}, "failed": {"barrier for electrons": "an error in a change of 1.63 eV, against a bar of 0.50 and 1.60 for predicting no change"}}, "known_limit": "Against 12 measured cases on GaN and SiC, ten of this method's conduction edges were within about 0.8 eV, as often high as low. MgO's was about 3 eV too low, and that of an oxide of Al and Ti 1.5 eV too high. So a change in the barrier for electrons between insulators was no better than predicting none. Where our DFT code holds a lanthanide's 4f shell in the core, it uses pslibrary's PAW files with an added f projector. That projector was set by agreement with VASP, so a repeat in VASP isn't wholly independent.", "caveats": ["The learned potential treated Dy as Y. DFT has Dy with its 4f shell in the core, so the edges leave out any 4f levels.", "By our own rule, a cell is partly crystallised if its cations' strongest Bragg peak is over half a perfect crystal's. Glassy ones have 0.15 to 0.4 of it, and some lie between.", "The hybrid's gaps of these glasses can miss those of real films by about 2 eV either way. Silica's is 9.9 eV against a measured 8.9 (Afanas'ev and Stesmans, 2000), and MgO's barriers on GaN are 2.3 eV for holes and 0.1 for electrons, against a measured 1.2 and 2.8 (Supardan and colleagues, 2019)."], "against_photoemission": "This very pair wasn't compared. In the check's SiO₂ on 4H-SiC, the insulator's conduction edge over the channel's valence edge is 0.13 eV above one group's measured value, and the barrier for holes is 0.88 eV above one group's measured value. This design may miss by another amount.", "quench_ps": 13.8, "partly_crystallised": false, "strongest_bragg_peak_of_the_cations": 0.155, "barriers_ev": {"electrons": 2.415, "holes": 2.716}, "r2scan_gap_at_one_k_point_ev": 2.878, "largest_force_left_ev_angstrom": 0.107, "structure_from_learned_potential": {"lattice_angstrom": [[9.228, 5.328, 0.0], [-9.228, 5.328, 0.0], [0.0, 0.0, 48.083]], "sites_fractional": [["Si", 0.0114, 0.5136, 0.5716], ["Si", 0.1707, 0.8389, 0.5688], ["Si", 0.0005, 0.0003, 0.5696], ["Si", 0.172, 0.3373, 0.5698], ["Si", 0.3369, 0.6754, 0.5703], ["Si", 0.3366, 0.1722, 0.5693], ["Si", 0.5034, 0.5047, 0.5698], ["Si", 0.6767, 0.8466, 0.5712], ["Si", 0.5093, 0.0114, 0.5705], ["Si", 0.6728, 0.3402, 0.5681], ["Si", 0.8363, 0.6683, 0.5707], ["Si", 0.8386, 0.1745, 0.5673], ["C", 0.1724, 0.6734, 0.5557], ["C", 0.3394, 0.0066, 0.5576], ["C", 0.168, 0.1686, 0.5567], ["C", 0.3378, 0.5067, 0.5575], ["C", 0.5063, 0.8412, 0.5585], ["C", 0.5043, 0.3394, 0.5565], ["C", 0.6696, 0.6732, 0.5582], ["C", 0.8387, 0.0068, 0.5559], ["C", 0.6706, 0.1731, 0.555], ["C", 0.841, 0.505, 0.557], ["C", 0.0021, 0.8353, 0.5567], ["C", 0.0081, 0.3432, 0.5579], ["Si", 0.1671, 0.6672, 0.5172], ["Si", 0.3346, 0.0011, 0.5177], ["Si", 0.1664, 0.1666, 0.5175], ["Si", 0.3341, 0.5014, 0.5178], ["Si", 0.5012, 0.8348, 0.5182], ["Si", 0.5006, 0.3344, 0.5173], ["Si", 0.6669, 0.6678, 0.5181], ["Si", 0.8339, 0.0006, 0.5172], ["Si", 0.6667, 0.1673, 0.5167], ["Si", 0.8354, 0.501, 0.5177], ["Si", 0.0, 0.8332, 0.5176], ["Si", 0.0018, 0.3357, 0.5178], ["C", 0.1667, 0.5, 0.5046], ["C", 0.3333, 0.8333, 0.5046], ["C", 0.1667, 1.0, 0.5046], ["C", 0.3333, 0.3333, 0.5046], ["C", 0.5, 0.6667, 0.5046], ["C", 0.5, 0.1667, 0.5046], ["C", 0.6667, 0.5, 0.5046], ["C", 0.8333, 0.8333, 0.5046], ["C", 0.6667, 1.0, 0.5046], ["C", 0.8333, 0.3333, 0.5046], ["C", 0.0, 0.6667, 0.5046], ["C", 0.0, 0.1667, 0.5046], ["Si", 0.1667, 0.5, 0.4652], ["Si", 0.3333, 0.8333, 0.4652], ["Si", 0.1667, 1.0, 0.4652], ["Si", 0.3333, 0.3333, 0.4652], ["Si", 0.5, 0.6667, 0.4652], ["Si", 0.5, 0.1667, 0.4652], ["Si", 0.6667, 0.5, 0.4652], ["Si", 0.8333, 0.8333, 0.4652], ["Si", 0.6667, 1.0, 0.4652], ["Si", 0.8333, 0.3333, 0.4652], ["Si", 0.0, 0.6667, 0.4652], ["Si", 0.0, 0.1667, 0.4652], ["C", 0.1667, 0.6667, 0.4521], ["C", 0.3333, 0.0, 0.4521], ["C", 0.1667, 0.1667, 0.4521], ["C", 0.3333, 0.5, 0.4521], ["C", 0.5, 0.8333, 0.4521], ["C", 0.5, 0.3333, 0.4521], ["C", 0.6667, 0.6667, 0.4521], ["C", 0.8333, 0.0, 0.4521], ["C", 0.6667, 0.1667, 0.4521], ["C", 0.8333, 0.5, 0.4521], ["C", 0.0, 0.8333, 0.4521], ["C", 0.0, 0.3333, 0.4521], ["Si", 0.1667, 0.6667, 0.4128], ["Si", 0.3333, 0.0, 0.4128], ["Si", 0.1667, 0.1667, 0.4128], ["Si", 0.3333, 0.5, 0.4128], ["Si", 0.5, 0.8333, 0.4128], ["Si", 0.5, 0.3333, 0.4128], ["Si", 0.6667, 0.6667, 0.4128], ["Si", 0.8333, 0.0, 0.4128], ["Si", 0.6667, 0.1667, 0.4128], ["Si", 0.8333, 0.5, 0.4128], ["Si", 0.0, 0.8333, 0.4128], ["Si", 0.0, 0.3333, 0.4128], ["C", 1.0, 0.5, 0.3999], ["C", 0.1667, 0.8333, 0.3999], ["C", 0.0, 0.0, 0.3999], ["C", 0.1667, 0.3333, 0.3999], ["C", 0.3333, 0.6667, 0.3999], ["C", 0.3333, 0.1667, 0.3999], ["C", 0.5, 0.5, 0.3999], ["C", 0.6667, 0.8333, 0.3999], ["C", 0.5, 1.0, 0.3999], ["C", 0.6667, 0.3333, 0.3999], ["C", 0.8333, 0.6667, 0.3999], ["C", 0.8333, 0.1667, 0.3999], ["Si", 1.0, 0.5, 0.3605], ["Si", 0.1667, 0.8333, 0.3605], ["Si", 0.0, 0.0, 0.3605], ["Si", 0.1667, 0.3333, 0.3605], ["Si", 0.3333, 0.6667, 0.3605], ["Si", 0.3333, 0.1667, 0.3605], ["Si", 0.5, 0.5, 0.3605], ["Si", 0.6667, 0.8333, 0.3605], ["Si", 0.5, 1.0, 0.3605], ["Si", 0.6667, 0.3333, 0.3605], ["Si", 0.8333, 0.6667, 0.3605], ["Si", 0.8333, 0.1667, 0.3605], ["C", 0.1667, 0.6667, 0.3474], ["C", 0.3333, 0.0, 0.3474], ["C", 0.1667, 0.1667, 0.3474], ["C", 0.3333, 0.5, 0.3474], ["C", 0.5, 0.8333, 0.3474], ["C", 0.5, 0.3333, 0.3474], ["C", 0.6667, 0.6667, 0.3474], ["C", 0.8333, 0.0, 0.3474], ["C", 0.6667, 0.1667, 0.3474], ["C", 0.8333, 0.5, 0.3474], ["C", 0.0, 0.8333, 0.3474], ["C", 0.0, 0.3333, 0.3474], ["H", 0.1667, 0.6667, 0.3251], ["H", 0.3333, 0.0, 0.3251], ["H", 0.1667, 0.1667, 0.3251], ["H", 0.3333, 0.5, 0.3251], ["H", 0.5, 0.8333, 0.3251], ["H", 0.5, 0.3333, 0.3251], ["H", 0.6667, 0.6667, 0.3251], ["H", 0.8333, 0.0, 0.3251], ["H", 0.6667, 0.1667, 0.3251], ["H", 0.8333, 0.5, 0.3251], ["H", 0.0, 0.8333, 0.3251], ["H", 0.0, 0.3333, 0.3251], ["Si", 0.9982, 0.5016, 0.0001], ["Si", 0.1661, 0.8311, 0.0011], ["Si", 0.9959, 0.9977, 0.0001], ["Si", 0.1684, 0.3334, 0.9988], ["Si", 0.3294, 0.6663, 0.0018], ["Si", 0.3347, 0.1631, 0.9987], ["Si", 0.4951, 0.5003, 0.9991], ["Si", 0.6619, 0.8332, 0.0017], ["Si", 0.4968, 0.9986, 0.0012], ["Si", 0.6678, 0.3382, 0.9998], ["Si", 0.8363, 0.6708, 0.9987], ["Si", 0.8236, 0.161, 0.9989], ["C", 0.1632, 0.6646, 0.0146], ["C", 0.3313, 0.9983, 0.0132], ["C", 0.1664, 0.1653, 0.0116], ["C", 0.3307, 0.4996, 0.0135], ["C", 0.4959, 0.832, 0.0145], ["C", 0.4972, 0.3337, 0.0122], ["C", 0.6658, 0.6657, 0.0116], ["C", 0.8311, 0.0002, 0.0135], ["C", 0.6636, 0.1676, 0.0133], ["C", 0.8349, 0.5046, 0.013], ["C", 0.0003, 0.8341, 0.0132], ["C", 0.9963, 0.3302, 0.0104], ["Si", 0.1657, 0.6662, 0.0531], ["Si", 0.3331, 0.9999, 0.0526], ["Si", 0.167, 0.1665, 0.0518], ["Si", 0.3329, 0.4996, 0.0525], ["Si", 0.4992, 0.8331, 0.0531], ["Si", 0.4991, 0.3332, 0.0518], ["Si", 0.6666, 0.666, 0.0519], ["Si", 0.8331, 0.0005, 0.0525], ["Si", 0.6663, 0.1669, 0.0524], ["Si", 0.834, 0.5014, 0.0523], ["Si", 0.9999, 0.8331, 0.0524], ["Si", 0.9991, 0.3325, 0.0516], ["C", 0.1667, 0.5, 0.0653], ["C", 0.3333, 0.8333, 0.0653], ["C", 0.1667, 1.0, 0.0653], ["C", 0.3333, 0.3333, 0.0653], ["C", 0.5, 0.6667, 0.0653], ["C", 0.5, 0.1667, 0.0653], ["C", 0.6667, 0.5, 0.0653], ["C", 0.8333, 0.8333, 0.0653], ["C", 0.6667, 1.0, 0.0653], ["C", 0.8333, 0.3333, 0.0653], ["C", 0.0, 0.6667, 0.0653], ["C", 0.0, 0.1667, 0.0653], ["Si", 0.1667, 0.5, 0.1047], ["Si", 0.3333, 0.8333, 0.1047], ["Si", 0.1667, 1.0, 0.1047], ["Si", 0.3333, 0.3333, 0.1047], ["Si", 0.5, 0.6667, 0.1047], ["Si", 0.5, 0.1667, 0.1047], ["Si", 0.6667, 0.5, 0.1047], ["Si", 0.8333, 0.8333, 0.1047], ["Si", 0.6667, 1.0, 0.1047], ["Si", 0.8333, 0.3333, 0.1047], ["Si", 0.0, 0.6667, 0.1047], ["Si", 0.0, 0.1667, 0.1047], ["C", 0.1667, 0.6667, 0.1178], ["C", 0.3333, 0.0, 0.1178], ["C", 0.1667, 0.1667, 0.1178], ["C", 0.3333, 0.5, 0.1178], ["C", 0.5, 0.8333, 0.1178], ["C", 0.5, 0.3333, 0.1178], ["C", 0.6667, 0.6667, 0.1178], ["C", 0.8333, 0.0, 0.1178], ["C", 0.6667, 0.1667, 0.1178], ["C", 0.8333, 0.5, 0.1178], ["C", 0.0, 0.8333, 0.1178], ["C", 0.0, 0.3333, 0.1178], ["Si", 0.1667, 0.6667, 0.1571], ["Si", 0.3333, 0.0, 0.1571], ["Si", 0.1667, 0.1667, 0.1571], ["Si", 0.3333, 0.5, 0.1571], ["Si", 0.5, 0.8333, 0.1571], ["Si", 0.5, 0.3333, 0.1571], ["Si", 0.6667, 0.6667, 0.1571], ["Si", 0.8333, 0.0, 0.1571], ["Si", 0.6667, 0.1667, 0.1571], ["Si", 0.8333, 0.5, 0.1571], ["Si", 0.0, 0.8333, 0.1571], ["Si", 0.0, 0.3333, 0.1571], ["C", 1.0, 0.5, 0.1701], ["C", 0.1667, 0.8333, 0.1701], ["C", 0.0, 0.0, 0.1701], ["C", 0.1667, 0.3333, 0.1701], ["C", 0.3333, 0.6667, 0.1701], ["C", 0.3333, 0.1667, 0.1701], ["C", 0.5, 0.5, 0.1701], ["C", 0.6667, 0.8333, 0.1701], ["C", 0.5, 1.0, 0.1701], ["C", 0.6667, 0.3333, 0.1701], ["C", 0.8333, 0.6667, 0.1701], ["C", 0.8333, 0.1667, 0.1701], ["Si", 1.0, 0.5, 0.2095], ["Si", 0.1667, 0.8333, 0.2095], ["Si", 0.0, 0.0, 0.2095], ["Si", 0.1667, 0.3333, 0.2095], ["Si", 0.3333, 0.6667, 0.2095], ["Si", 0.3333, 0.1667, 0.2095], ["Si", 0.5, 0.5, 0.2095], ["Si", 0.6667, 0.8333, 0.2095], ["Si", 0.5, 1.0, 0.2095], ["Si", 0.6667, 0.3333, 0.2095], ["Si", 0.8333, 0.6667, 0.2095], ["Si", 0.8333, 0.1667, 0.2095], ["C", 0.1667, 0.6667, 0.2226], ["C", 0.3333, 0.0, 0.2226], ["C", 0.1667, 0.1667, 0.2226], ["C", 0.3333, 0.5, 0.2226], ["C", 0.5, 0.8333, 0.2226], ["C", 0.5, 0.3333, 0.2226], ["C", 0.6667, 0.6667, 0.2226], ["C", 0.8333, 0.0, 0.2226], ["C", 0.6667, 0.1667, 0.2226], ["C", 0.8333, 0.5, 0.2226], ["C", 0.0, 0.8333, 0.2226], ["C", 0.0, 0.3333, 0.2226], ["H", 0.1667, 0.6667, 0.2448], ["H", 0.3333, 0.0, 0.2448], ["H", 0.1667, 0.1667, 0.2448], ["H", 0.3333, 0.5, 0.2448], ["H", 0.5, 0.8333, 0.2448], ["H", 0.5, 0.3333, 0.2448], ["H", 0.6667, 0.6667, 0.2448], ["H", 0.8333, 0.0, 0.2448], ["H", 0.6667, 0.1667, 0.2448], ["H", 0.8333, 0.5, 0.2448], ["H", 0.0, 0.8333, 0.2448], ["H", 0.0, 0.3333, 0.2448], ["O", 0.6227, 0.6132, 0.8601], ["O", 0.3536, 0.1494, 0.8255], ["O", 0.7896, 0.7972, 0.6454], ["O", 0.3225, 0.6863, 0.6043], ["Si", 0.7166, 0.1144, 0.7483], ["O", 0.3074, 0.5156, 0.9217], ["O", 0.3725, 0.3768, 0.792], ["O", 0.2505, 0.1119, 0.7741], ["Dy", 0.1841, 0.93, 0.8315], ["O", 0.3363, 0.1917, 0.6032], ["O", 0.241, 0.5773, 0.8728], ["O", 0.6063, 0.1024, 0.8307], ["O", 0.9785, 0.9802, 0.9664], ["O", 0.5259, 0.6573, 0.7842], ["Si", 0.6709, 0.4973, 0.8725], ["Si", 0.8732, 0.7344, 0.8027], ["Si", 0.9269, 0.5885, 0.698], ["Si", 0.7187, 0.2955, 0.6742], ["Si", 0.9148, 0.8424, 0.945], ["Si", 0.758, 0.9343, 0.907], ["Si", 0.7701, 0.7482, 0.6783], ["O", 0.3081, 0.6659, 0.9678], ["Si", 0.1876, 0.7008, 0.6179], ["O", 0.1956, 0.338, 0.6038], ["Si", 0.394, 0.1832, 0.9327], ["O", 0.8406, 0.8872, 0.6987], ["O", 0.5407, 0.336, 0.8681], ["O", 0.8855, 0.1001, 0.9115], ["O", 0.7949, 0.789, 0.8242], ["O", 0.3887, 0.9212, 0.8563], ["O", 0.7746, 0.2766, 0.74], ["O", 0.795, 0.3645, 0.8072], ["O", 0.0421, 0.8792, 0.9233], ["Si", 0.207, 0.8382, 0.6775], ["O", 0.1949, 0.8614, 0.7538], ["Si", 0.4937, 0.0771, 0.7107], ["O", 0.8561, 0.5777, 0.7275], ["O", 0.0165, 0.5259, 0.9654], ["O", 0.8079, 0.5037, 0.8543], ["Si", 0.8579, 0.9329, 0.7316], ["O", 0.7832, 0.8258, 0.9259], ["O", 0.8601, 0.6596, 0.6756], ["Dy", 0.3446, 0.7921, 0.7618], ["O", 0.4825, 0.2158, 0.7212], ["O", 0.1009, 0.7001, 0.6975], ["Si", 0.9031, 0.229, 0.891], ["O", 0.1157, 0.8688, 0.872], ["O", 0.3606, 0.935, 0.6954], ["O", 0.7606, 0.244, 0.8909], ["O", 0.638, 0.1451, 0.6915], ["O", 0.8258, 0.1821, 0.6009], ["O", 0.9384, 0.1841, 0.8613], ["O", 0.1663, 0.655, 0.9209], ["Si", 0.3722, 0.2234, 0.7962], ["Si", 0.1916, 0.4805, 0.8444], ["O", 0.474, 0.5038, 0.9652], ["Si", 0.3573, 0.5244, 0.79], ["O", 0.6203, 0.9454, 0.9207], ["O", 0.307, 0.5581, 0.8197], ["O", 0.8753, 0.4267, 0.6849], ["Dy", 0.1185, 0.1284, 0.6697], ["Si", 0.4857, 0.9179, 0.8311], ["O", 0.066, 0.0502, 0.8334], ["O", 0.7422, 0.2324, 0.6455], ["O", 0.1896, 0.3422, 0.9649], ["O", 0.8207, 0.6472, 0.6035], ["Dy", 0.5223, 0.1386, 0.8786], ["O", 0.3887, 0.8755, 0.803], ["O", 0.1699, 0.8125, 0.9669], ["O", 0.3433, 0.1446, 0.9651], ["Si", 0.1368, 0.9742, 0.8969], ["O", 0.5525, 0.2183, 0.9234], ["Si", 0.1876, 0.5321, 0.9043], ["O", 0.3053, 0.0541, 0.9093], ["Si", 0.3321, 0.3296, 0.6173], ["Dy", 0.6783, 0.5393, 0.6368], ["O", 0.5032, 0.9897, 0.9669], ["Si", 0.0801, 0.1607, 0.8564], ["Si", 0.6559, 0.2017, 0.8029], ["O", 0.558, 0.5133, 0.7406], ["O", 0.6941, 0.1044, 0.7821], ["Si", 0.691, 0.191, 0.6147], ["O", 0.8267, 0.0638, 0.7367], ["O", 0.5405, 0.0462, 0.6045], ["O", 0.6491, 0.8482, 0.9683], ["O", 0.604, 0.62, 0.6787], ["O", 0.357, 0.3095, 0.9259], ["O", 0.6856, 0.3613, 0.9674], ["O", 0.3317, 0.3211, 0.65], ["Si", 0.3333, 0.4204, 0.9445], ["O", 0.7871, 0.1322, 0.9648], ["O", 0.4854, 0.4775, 0.6051], ["Si", 0.124, 0.9561, 0.7627], ["O", 0.9165, 0.0733, 0.6469], ["O", 0.7515, 0.6192, 0.7805], ["O", 0.5403, 0.2454, 0.7871], ["O", 0.9604, 0.6538, 0.8144], ["O", 0.5703, 0.8262, 0.835], ["O", 0.0199, 0.9726, 0.7398], ["Si", 0.6397, 0.9819, 0.9538], ["Si", 0.633, 0.6459, 0.7621], ["O", 0.0267, 0.3855, 0.9046], ["O", 0.8559, 0.6951, 0.9643], ["O", 0.6755, 0.3297, 0.6027], ["O", 0.1949, 0.3327, 0.8498], ["O", 0.012, 0.8745, 0.7891], ["O", 0.5424, 0.0032, 0.7371], ["O", 0.7423, 0.8855, 0.8751], ["O", 0.2266, 0.264, 0.7022], ["O", 0.6148, 0.3637, 0.6682], ["O", 0.2192, 0.7469, 0.6501], ["Dy", 0.4461, 0.3867, 0.6985], ["O", 0.728, 0.8019, 0.7483], ["Si", 0.8491, 0.9434, 0.6256], ["Si", 0.6796, 0.7758, 0.8485], ["Si", 0.9002, 0.4934, 0.8295], ["O", 0.9821, 0.9809, 0.6033], ["O", 0.0428, 0.5492, 0.6057], ["O", 0.1769, 0.8321, 0.6026], ["Si", 0.1693, 0.6703, 0.9543], ["Dy", 0.7796, 0.3984, 0.9276], ["O", 0.1508, 0.9457, 0.6691], ["Dy", 0.6908, 0.4075, 0.7511], ["O", 0.0372, 0.4725, 0.8361], ["O", 0.7031, 0.8772, 0.6048], ["O", 0.2739, 0.5616, 0.7664], ["O", 0.7337, 0.5338, 0.9037], ["O", 0.117, 0.1097, 0.8864]]}, "structure_after_r2scan": {"lattice_angstrom": [[9.228, 5.328, 0.0], [-9.228, 5.328, 0.0], [0.0, 0.0, 48.083]], "sites_fractional": [["Si", 0.0089, 0.5094, 0.5713], ["Si", 0.1691, 0.8353, 0.5692], ["Si", 0.9978, 0.9961, 0.5701], ["Si", 0.1699, 0.3341, 0.5699], ["Si", 0.3349, 0.6715, 0.5702], ["Si", 0.3344, 0.1688, 0.5692], ["Si", 0.5016, 0.5016, 0.5696], ["Si", 0.674, 0.8422, 0.5712], ["Si", 0.5062, 0.0068, 0.5702], ["Si", 0.6711, 0.3366, 0.5683], ["Si", 0.8335, 0.6638, 0.571], ["Si", 0.8371, 0.171, 0.5674], ["C", 0.1707, 0.6705, 0.5557], ["C", 0.337, 0.0035, 0.5576], ["C", 0.1656, 0.1652, 0.5569], ["C", 0.336, 0.5036, 0.5574], ["C", 0.5042, 0.8375, 0.5583], ["C", 0.5031, 0.3363, 0.5566], ["C", 0.6679, 0.6702, 0.5582], ["C", 0.837, 0.0037, 0.5561], ["C", 0.669, 0.17, 0.5551], ["C", 0.8387, 0.5015, 0.557], ["C", 0.0005, 0.8321, 0.5572], ["C", 0.0062, 0.3397, 0.5578], ["Si", 0.1668, 0.6668, 0.5173], ["Si", 0.334, 0.0006, 0.5178], ["Si", 0.1657, 0.1657, 0.5177], ["Si", 0.3338, 0.5009, 0.5178], ["Si", 0.5008, 0.834, 0.5182], ["Si", 0.5006, 0.3339, 0.5174], ["Si", 0.6666, 0.6673, 0.5182], ["Si", 0.8338, 0.0002, 0.5173], ["Si", 0.6666, 0.167, 0.5168], ["Si", 0.835, 0.5004, 0.5178], ["Si", 0.9998, 0.8326, 0.5179], ["Si", 0.0016, 0.3351, 0.5178], ["C", 0.1667, 0.5, 0.5046], ["C", 0.3333, 0.8333, 0.5046], ["C", 0.1667, 1.0, 0.5046], ["C", 0.3333, 0.3333, 0.5046], ["C", 0.5, 0.6667, 0.5046], ["C", 0.5, 0.1667, 0.5046], ["C", 0.6667, 0.5, 0.5046], ["C", 0.8333, 0.8333, 0.5046], ["C", 0.6667, 1.0, 0.5046], ["C", 0.8333, 0.3333, 0.5046], ["C", 0.0, 0.6667, 0.5046], ["C", 0.0, 0.1667, 0.5046], ["Si", 0.1667, 0.5, 0.4652], ["Si", 0.3333, 0.8333, 0.4652], ["Si", 0.1667, 1.0, 0.4652], ["Si", 0.3333, 0.3333, 0.4652], ["Si", 0.5, 0.6667, 0.4652], ["Si", 0.5, 0.1667, 0.4652], ["Si", 0.6667, 0.5, 0.4652], ["Si", 0.8333, 0.8333, 0.4652], ["Si", 0.6667, 1.0, 0.4652], ["Si", 0.8333, 0.3333, 0.4652], ["Si", 0.0, 0.6667, 0.4652], ["Si", 0.0, 0.1667, 0.4652], ["C", 0.1667, 0.6667, 0.4521], ["C", 0.3333, 0.0, 0.4521], ["C", 0.1667, 0.1667, 0.4521], ["C", 0.3333, 0.5, 0.4521], ["C", 0.5, 0.8333, 0.4521], ["C", 0.5, 0.3333, 0.4521], ["C", 0.6667, 0.6667, 0.4521], ["C", 0.8333, 0.0, 0.4521], ["C", 0.6667, 0.1667, 0.4521], ["C", 0.8333, 0.5, 0.4521], ["C", 0.0, 0.8333, 0.4521], ["C", 0.0, 0.3333, 0.4521], ["Si", 0.1667, 0.6667, 0.4128], ["Si", 0.3333, 0.0, 0.4128], ["Si", 0.1667, 0.1667, 0.4128], ["Si", 0.3333, 0.5, 0.4128], ["Si", 0.5, 0.8333, 0.4128], ["Si", 0.5, 0.3333, 0.4128], ["Si", 0.6667, 0.6667, 0.4128], ["Si", 0.8333, 0.0, 0.4128], ["Si", 0.6667, 0.1667, 0.4128], ["Si", 0.8333, 0.5, 0.4128], ["Si", 0.0, 0.8333, 0.4128], ["Si", 0.0, 0.3333, 0.4128], ["C", 1.0, 0.5, 0.3999], ["C", 0.1667, 0.8333, 0.3999], ["C", 0.0, 0.0, 0.3999], ["C", 0.1667, 0.3333, 0.3999], ["C", 0.3333, 0.6667, 0.3999], ["C", 0.3333, 0.1667, 0.3999], ["C", 0.5, 0.5, 0.3999], ["C", 0.6667, 0.8333, 0.3999], ["C", 0.5, 1.0, 0.3999], ["C", 0.6667, 0.3333, 0.3999], ["C", 0.8333, 0.6667, 0.3999], ["C", 0.8333, 0.1667, 0.3999], ["Si", 1.0, 0.5, 0.3605], ["Si", 0.1667, 0.8333, 0.3605], ["Si", 0.0, 0.0, 0.3605], ["Si", 0.1667, 0.3333, 0.3605], ["Si", 0.3333, 0.6667, 0.3605], ["Si", 0.3333, 0.1667, 0.3605], ["Si", 0.5, 0.5, 0.3605], ["Si", 0.6667, 0.8333, 0.3605], ["Si", 0.5, 1.0, 0.3605], ["Si", 0.6667, 0.3333, 0.3605], ["Si", 0.8333, 0.6667, 0.3605], ["Si", 0.8333, 0.1667, 0.3605], ["C", 0.1667, 0.6667, 0.3474], ["C", 0.3333, 0.0, 0.3474], ["C", 0.1667, 0.1667, 0.3474], ["C", 0.3333, 0.5, 0.3474], ["C", 0.5, 0.8333, 0.3474], ["C", 0.5, 0.3333, 0.3474], ["C", 0.6667, 0.6667, 0.3474], ["C", 0.8333, 0.0, 0.3474], ["C", 0.6667, 0.1667, 0.3474], ["C", 0.8333, 0.5, 0.3474], ["C", 0.0, 0.8333, 0.3474], ["C", 0.0, 0.3333, 0.3474], ["H", 0.1667, 0.6667, 0.3251], ["H", 0.3333, 0.0, 0.3251], ["H", 0.1667, 0.1667, 0.3251], ["H", 0.3333, 0.5, 0.3251], ["H", 0.5, 0.8333, 0.3251], ["H", 0.5, 0.3333, 0.3251], ["H", 0.6667, 0.6667, 0.3251], ["H", 0.8333, 0.0, 0.3251], ["H", 0.6667, 0.1667, 0.3251], ["H", 0.8333, 0.5, 0.3251], ["H", 0.0, 0.8333, 0.3251], ["H", 0.0, 0.3333, 0.3251], ["Si", 0.9962, 0.498, 0.0005], ["Si", 0.1642, 0.8276, 0.0009], ["Si", 0.9937, 0.9938, 0.9999], ["Si", 0.1671, 0.33, 0.9989], ["Si", 0.3277, 0.6632, 0.0017], ["Si", 0.3325, 0.1597, 0.9991], ["Si", 0.4935, 0.4971, 0.9991], ["Si", 0.6605, 0.8304, 0.0018], ["Si", 0.4955, 0.9957, 0.0012], ["Si", 0.6656, 0.3346, 0.0], ["Si", 0.8338, 0.6667, 0.9993], ["Si", 0.822, 0.1582, 0.9988], ["C", 0.1618, 0.6619, 0.0147], ["C", 0.3297, 0.9951, 0.0132], ["C", 0.1642, 0.1619, 0.0115], ["C", 0.3294, 0.4971, 0.0134], ["C", 0.4943, 0.8291, 0.0145], ["C", 0.4955, 0.3309, 0.0122], ["C", 0.6638, 0.6629, 0.0118], ["C", 0.8301, 0.9978, 0.0134], ["C", 0.6623, 0.1649, 0.0133], ["C", 0.8327, 0.5009, 0.0132], ["C", 0.9991, 0.8314, 0.0132], ["C", 0.9952, 0.3273, 0.0104], ["Si", 0.1655, 0.6658, 0.053], ["Si", 0.3327, 0.9992, 0.0525], ["Si", 0.1664, 0.1658, 0.0517], ["Si", 0.3326, 0.4993, 0.0524], ["Si", 0.4987, 0.8325, 0.053], ["Si", 0.4989, 0.3328, 0.0518], ["Si", 0.6661, 0.6655, 0.0519], ["Si", 0.833, 0.0002, 0.0524], ["Si", 0.666, 0.1664, 0.0523], ["Si", 0.8337, 0.5009, 0.0523], ["Si", 1.0, 0.8328, 0.0523], ["Si", 0.9988, 0.3318, 0.0515], ["C", 0.1667, 0.5, 0.0653], ["C", 0.3333, 0.8333, 0.0653], ["C", 0.1667, 1.0, 0.0653], ["C", 0.3333, 0.3333, 0.0653], ["C", 0.5, 0.6667, 0.0653], ["C", 0.5, 0.1667, 0.0653], ["C", 0.6667, 0.5, 0.0653], ["C", 0.8333, 0.8333, 0.0653], ["C", 0.6667, 1.0, 0.0653], ["C", 0.8333, 0.3333, 0.0653], ["C", 0.0, 0.6667, 0.0653], ["C", 0.0, 0.1667, 0.0653], ["Si", 0.1667, 0.5, 0.1047], ["Si", 0.3333, 0.8333, 0.1047], ["Si", 0.1667, 1.0, 0.1047], ["Si", 0.3333, 0.3333, 0.1047], ["Si", 0.5, 0.6667, 0.1047], ["Si", 0.5, 0.1667, 0.1047], ["Si", 0.6667, 0.5, 0.1047], ["Si", 0.8333, 0.8333, 0.1047], ["Si", 0.6667, 1.0, 0.1047], ["Si", 0.8333, 0.3333, 0.1047], ["Si", 0.0, 0.6667, 0.1047], ["Si", 0.0, 0.1667, 0.1047], ["C", 0.1667, 0.6667, 0.1178], ["C", 0.3333, 0.0, 0.1178], ["C", 0.1667, 0.1667, 0.1178], ["C", 0.3333, 0.5, 0.1178], ["C", 0.5, 0.8333, 0.1178], ["C", 0.5, 0.3333, 0.1178], ["C", 0.6667, 0.6667, 0.1178], ["C", 0.8333, 0.0, 0.1178], ["C", 0.6667, 0.1667, 0.1178], ["C", 0.8333, 0.5, 0.1178], ["C", 0.0, 0.8333, 0.1178], ["C", 0.0, 0.3333, 0.1178], ["Si", 0.1667, 0.6667, 0.1571], ["Si", 0.3333, 0.0, 0.1571], ["Si", 0.1667, 0.1667, 0.1571], ["Si", 0.3333, 0.5, 0.1571], ["Si", 0.5, 0.8333, 0.1571], ["Si", 0.5, 0.3333, 0.1571], ["Si", 0.6667, 0.6667, 0.1571], ["Si", 0.8333, 0.0, 0.1571], ["Si", 0.6667, 0.1667, 0.1571], ["Si", 0.8333, 0.5, 0.1571], ["Si", 0.0, 0.8333, 0.1571], ["Si", 0.0, 0.3333, 0.1571], ["C", 1.0, 0.5, 0.1701], ["C", 0.1667, 0.8333, 0.1701], ["C", 0.0, 0.0, 0.1701], ["C", 0.1667, 0.3333, 0.1701], ["C", 0.3333, 0.6667, 0.1701], ["C", 0.3333, 0.1667, 0.1701], ["C", 0.5, 0.5, 0.1701], ["C", 0.6667, 0.8333, 0.1701], ["C", 0.5, 1.0, 0.1701], ["C", 0.6667, 0.3333, 0.1701], ["C", 0.8333, 0.6667, 0.1701], ["C", 0.8333, 0.1667, 0.1701], ["Si", 1.0, 0.5, 0.2095], ["Si", 0.1667, 0.8333, 0.2095], ["Si", 0.0, 0.0, 0.2095], ["Si", 0.1667, 0.3333, 0.2095], ["Si", 0.3333, 0.6667, 0.2095], ["Si", 0.3333, 0.1667, 0.2095], ["Si", 0.5, 0.5, 0.2095], ["Si", 0.6667, 0.8333, 0.2095], ["Si", 0.5, 1.0, 0.2095], ["Si", 0.6667, 0.3333, 0.2095], ["Si", 0.8333, 0.6667, 0.2095], ["Si", 0.8333, 0.1667, 0.2095], ["C", 0.1667, 0.6667, 0.2226], ["C", 0.3333, 0.0, 0.2226], ["C", 0.1667, 0.1667, 0.2226], ["C", 0.3333, 0.5, 0.2226], ["C", 0.5, 0.8333, 0.2226], ["C", 0.5, 0.3333, 0.2226], ["C", 0.6667, 0.6667, 0.2226], ["C", 0.8333, 0.0, 0.2226], ["C", 0.6667, 0.1667, 0.2226], ["C", 0.8333, 0.5, 0.2226], ["C", 0.0, 0.8333, 0.2226], ["C", 0.0, 0.3333, 0.2226], ["H", 0.1667, 0.6667, 0.2448], ["H", 0.3333, 0.0, 0.2448], ["H", 0.1667, 0.1667, 0.2448], ["H", 0.3333, 0.5, 0.2448], ["H", 0.5, 0.8333, 0.2448], ["H", 0.5, 0.3333, 0.2448], ["H", 0.6667, 0.6667, 0.2448], ["H", 0.8333, 0.0, 0.2448], ["H", 0.6667, 0.1667, 0.2448], ["H", 0.8333, 0.5, 0.2448], ["H", 0.0, 0.8333, 0.2448], ["H", 0.0, 0.3333, 0.2448], ["O", 0.6114, 0.5879, 0.8611], ["O", 0.3458, 0.1261, 0.8267], ["O", 0.777, 0.7779, 0.6453], ["O", 0.3196, 0.679, 0.6042], ["Si", 0.7058, 0.0877, 0.7487], ["O", 0.3027, 0.5035, 0.9215], ["O", 0.3567, 0.3464, 0.7922], ["O", 0.2379, 0.0777, 0.7759], ["Dy", 0.1753, 0.9076, 0.8317], ["O", 0.3334, 0.1879, 0.6032], ["O", 0.2302, 0.5582, 0.8727], ["O", 0.5957, 0.074, 0.8311], ["O", 0.9735, 0.9717, 0.9662], ["O", 0.5147, 0.6271, 0.7855], ["Si", 0.6604, 0.4722, 0.8731], ["Si", 0.8597, 0.7045, 0.8034], ["Si", 0.9117, 0.5644, 0.6975], ["Si", 0.7047, 0.2703, 0.6746], ["Si", 0.9082, 0.8311, 0.9455], ["Si", 0.7487, 0.9155, 0.9073], ["Si", 0.7571, 0.7243, 0.6778], ["O", 0.3044, 0.6598, 0.9676], ["Si", 0.1842, 0.6919, 0.6179], ["O", 0.1924, 0.3339, 0.604], ["Si", 0.3893, 0.1713, 0.9331], ["O", 0.8248, 0.8554, 0.6998], ["O", 0.5314, 0.3103, 0.8686], ["O", 0.8792, 0.0806, 0.9121], ["O", 0.7842, 0.7608, 0.8252], ["O", 0.3809, 0.8965, 0.8577], ["O", 0.7653, 0.2501, 0.7404], ["O", 0.782, 0.3356, 0.8083], ["O", 0.0328, 0.8611, 0.9236], ["Si", 0.1944, 0.8169, 0.6779], ["O", 0.178, 0.8279, 0.7549], ["Si", 0.4826, 0.053, 0.7113], ["O", 0.838, 0.5525, 0.7267], ["O", 0.0131, 0.5189, 0.9657], ["O", 0.7979, 0.4792, 0.855], ["Si", 0.8451, 0.9036, 0.7323], ["O", 0.7739, 0.8083, 0.9265], ["O", 0.8475, 0.6353, 0.6744], ["Dy", 0.3332, 0.7662, 0.7628], ["O", 0.4774, 0.1952, 0.7222], ["O", 0.0856, 0.6764, 0.6971], ["Si", 0.896, 0.2093, 0.8915], ["O", 0.1127, 0.8524, 0.8727], ["O", 0.3454, 0.9125, 0.6967], ["O", 0.7522, 0.2217, 0.8916], ["O", 0.6242, 0.1187, 0.6915], ["O", 0.8236, 0.1785, 0.601], ["O", 0.9284, 0.1606, 0.8619], ["O", 0.159, 0.6398, 0.9209], ["Si", 0.3614, 0.1959, 0.797], ["Si", 0.1804, 0.456, 0.845], ["O", 0.4721, 0.4976, 0.9651], ["Si", 0.345, 0.4961, 0.7903], ["O", 0.6144, 0.9336, 0.9208], ["O", 0.2937, 0.5292, 0.8199], ["O", 0.8617, 0.4016, 0.6851], ["Dy", 0.1174, 0.1134, 0.6672], ["Si", 0.474, 0.8909, 0.8322], ["O", 0.0584, 0.0287, 0.8341], ["O", 0.7291, 0.2089, 0.6458], ["O", 0.1891, 0.3351, 0.965], ["O", 0.8141, 0.6381, 0.6037], ["Dy", 0.5142, 0.1142, 0.8798], ["O", 0.3749, 0.8483, 0.8042], ["O", 0.1665, 0.8051, 0.9667], ["O", 0.3388, 0.1376, 0.9655], ["Si", 0.1304, 0.9562, 0.8976], ["O", 0.5463, 0.2, 0.9241], ["Si", 0.1799, 0.5162, 0.9045], ["O", 0.2978, 0.0392, 0.9104], ["Si", 0.3292, 0.3259, 0.6171], ["Dy", 0.6699, 0.518, 0.6363], ["O", 0.5013, 0.9846, 0.967], ["Si", 0.0708, 0.1385, 0.8573], ["Si", 0.6438, 0.1737, 0.8034], ["O", 0.5436, 0.4863, 0.7411], ["O", 0.6816, 0.077, 0.7824], ["Si", 0.6857, 0.1808, 0.6145], ["O", 0.8133, 0.0339, 0.7374], ["O", 0.5356, 0.0385, 0.6041], ["O", 0.6482, 0.8449, 0.9685], ["O", 0.5919, 0.5949, 0.6782], ["O", 0.3574, 0.3008, 0.926], ["O", 0.6821, 0.354, 0.9675], ["O", 0.3303, 0.314, 0.6497], ["Si", 0.3319, 0.4113, 0.9445], ["O", 0.784, 0.1281, 0.9645], ["O", 0.4823, 0.4733, 0.6051], ["Si", 0.1095, 0.9251, 0.7637], ["O", 0.9042, 0.0533, 0.6483], ["O", 0.7385, 0.5892, 0.7812], ["O", 0.5286, 0.2178, 0.7876], ["O", 0.9473, 0.6239, 0.8146], ["O", 0.5574, 0.7975, 0.8356], ["O", 0.0069, 0.9439, 0.741], ["Si", 0.6372, 0.9766, 0.9538], ["Si", 0.6206, 0.6175, 0.7629], ["O", 0.0198, 0.3671, 0.9049], ["O", 0.8513, 0.6868, 0.9651], ["O", 0.6731, 0.3232, 0.6033], ["O", 0.1859, 0.3105, 0.8515], ["O", 0.998, 0.8458, 0.7902], ["O", 0.5311, 0.978, 0.7375], ["O", 0.732, 0.8628, 0.8755], ["O", 0.2186, 0.2338, 0.7015], ["O", 0.6018, 0.3391, 0.6686], ["O", 0.2123, 0.7307, 0.6504], ["Dy", 0.4379, 0.3649, 0.6985], ["O", 0.7163, 0.7742, 0.7496], ["Si", 0.8396, 0.9272, 0.6261], ["Si", 0.6681, 0.7496, 0.8493], ["Si", 0.8879, 0.4654, 0.8301], ["O", 0.976, 0.9728, 0.6039], ["O", 0.0392, 0.5421, 0.6055], ["O", 0.1769, 0.826, 0.603], ["Si", 0.1647, 0.6619, 0.9542], ["Dy", 0.7735, 0.3788, 0.928], ["O", 0.1386, 0.9243, 0.6692], ["Dy", 0.677, 0.3787, 0.7507], ["O", 0.0244, 0.4442, 0.8368], ["O", 0.6973, 0.8684, 0.6049], ["O", 0.2645, 0.5368, 0.7667], ["O", 0.7238, 0.5108, 0.9041], ["O", 0.1071, 0.0892, 0.8873]]}, "definitions": "The barrier for holes is the channel's valence edge less the insulator's, and that for electrons is the insulator's conduction edge less the channel's. By our own rule, the glass's valence edge passes over one filled level for every 20 anions, which in oxides usually puts it 0.2 to 0.7 eV under the highest, and with nitrogen can put it further. Its conduction edge passes over up to as many empty levels that are spread over fewer than ten atoms.", "run_times": ["r²SCAN and HSE06 on the channel's crystal in our DFT code (8 atoms): 8 s on 16 vCPUs (Intel Xeon).", "melt, quench and vibrations of the glass with PET-MAD, 6 runs (116 atoms): 1,888 to 2,020 s each on 4 vCPUs (AMD EPYC).", "r²SCAN relaxation of the glass in our DFT code, 6 runs (116 atoms): 242 to 491 s each on 16 vCPUs (AMD EPYC, Intel Xeon).", "levels of the glass in our DFT code, once with HSE06 and twice with dielectric-dependent PBE0, 6 runs (116 atoms): 271 to 498 s each on 16 vCPUs (AMD EPYC, Intel Xeon).", "melt and quench of the insulator on the channel with PET-MAD, 10 runs (296 atoms): 737 to 2,373 s each on 16 vCPUs (AMD EPYC, Intel Xeon).", "r²SCAN relaxation of the stack in our DFT code, 10 runs (392 atoms): 191 to 726 s each on 16 vCPUs (AMD EPYC, Intel Xeon)."]}